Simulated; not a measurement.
{"formula": "Y3Mg2Pd2", "space_group": "Cmmm", "property": "plasma frequency and Fermi velocity", "method": {"name": "r²SCAN", "program": "The DFT code and BoltzTraP2 26.3.1", "known_error": "In our tests on 28 metals, its plasma frequencies missed the measured ones by 13% in the median and were mostly too high, most of all in the magnets Fe and FeSn, at 1.7 and 2.6 times the measured."}, "notes": ["BoltzTraP2 interpolated the bands from 1416 irreducible k-points. The sums over the Fermi surface are at 300 K, without spin–orbit coupling. The plasma frequency is Drude's, unscreened. All electrons are taken to have one mean free path λ, which isn't calculated. Correlations that make electrons heavier are left out.", "These are the figures of the magnetic order that is given, and can change much with that order."], "caution": "The crystal's structure or ground state is in some doubt; see the notes after the results.", "structure": {"cell": {"a": 4.166, "b": 22.255, "c": 3.692}, "sites": [["Y", "2a", 0, 0, 0], ["Y", "4i", 0, 0.1747, 0], ["Mg", "4j", 0, 0.4159, 0.5], ["Pd", "4j", 0, 0.29, 0.5]], "relaxed_in": "r²SCAN", "starting_structure": "a calculated one from the Alexandria database"}, "values": {"plasma_frequency_eV": 3.43, "rms_fermi_velocity_1e5_m_per_s": 4.37, "resistivity_times_mean_free_path_1e-16_ohm_m2": 19.9, "lowest_plasma_frequency_eV": 2.92, "highest_plasma_frequency_eV": 3.87, "resistivity_times_mean_free_path_along_best_axis_1e-16_ohm_m2": 15.7, "resistivity_times_mean_free_path_along_worst_axis_1e-16_ohm_m2": 26.2, "spin_polarisation_of_current_percent": -12}, "ground_state": {"method": "r²SCAN", "program": "dft", "energy_above_hull_meV_per_atom": 60, "magnetic_order": "ferromagnetic", "kind_of_order_is_decided_in_this_method": false}, "notes_on_the_results": {"notes": ["The plasma frequency is 3.87 eV along a, 3.43 along c and 2.92 along b, with a root mean square of 3.43.", "The resistivity times λ is 15.7 × 10⁻¹⁶ Ω m² along a, 20.5 along c and 26.2 along b, with a harmonic mean of 19.9.", "The mean plasma frequency is 2.27 eV for the majority spin and 2.56 eV for the minority spin, which add in squares. In these sums the two spins have 0.28 and 0.29 states per eV and atom, with root-mean-square velocities of 4.13 and 4.59 × 10⁵ m/s. With one relaxation time, the current's spin polarisation is 12%, in favour of the minority spin.", "The remaining notes are on the crystal's structure and ground state.", "The magnetic order is undecided, since a rougher run with opposed spins, which are slight within the atomic spheres, ended near or below parallel spins and wasn't followed up. DFT often gives a metal weak moments that the real one lacks, so this one's may not be real."]}, "run_times": {"this_property": ["r²SCAN single point with band energies, 8 runs (7 atoms, 560 k-points, spin-polarised): from 18 s (bands at 102 k-points) to 31 s (bands at 527 k-points) on 16 vCPUs (AMD EPYC), summing to 3.0 min.", "BoltzTraP2, band interpolation and Boltzmann transport, 4 runs (7 atoms, 12 bands): from 6 s (215 irreducible k-points) to 16 s (1,416 irreducible k-points) on 4 vCPUs (AMD EPYC), summing to 36 s.", "Together these used 50 vCPU-minutes."]}}